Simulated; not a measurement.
{"formula": "Zr8NS2", "space_group": "C2/m", "property": "Bader charges", "method": {"name": "r²SCAN, with Bader's analysis of the density", "program": "our DFT code", "known_error": "In our tests on over 100 crystals, our DFT code's and VASP's mean charges of an element differed by 0.01 e in the median, and by about 0.3 e at most, in perchlorates, where our DFT code's match a calculation with all the electrons."}, "notes": ["Sites are numbered by element in the order of the structure's list, and are given only where an element's atoms differ by 0.05 e or more.", "A Bader charge is not an oxidation state: in a salt it's usually smaller, and in an alloy it also counts how the atoms share the space.", "Our own script averages the atoms' charges, and gives any maximum of the density on a bond between two like atoms of a non-metal or metalloid to those atoms.", "Electrons between the atoms, as in an electride, count as an atom's unless the density has a maximum there."], "values": {"mean_charges_e": {"Zr": 0.67, "N": -1.96, "S": -1.68}, "charges_of_unlike_sites_e": {"Zr1": 0.24, "Zr2": 1.03, "Zr3": 0.26, "Zr4": 1.13}, "mean_basin_volumes_Å3": {"Zr": 19.3, "N": 12.7, "S": 20.3}}, "structure": {"cell": {"a": 15.055, "b": 3.33, "c": 8.396, "beta": 99.21}, "sites": [["Zr", "4i", 0.0918, 0, 0.5443], ["Zr", "4i", 0.1543, 0, 0.0151], ["Zr", "4i", 0.2865, 0, 0.6745], ["Zr", "4i", 0.4883, 0, 0.8125], ["N", "2a", 0, 0, 0], ["S", "4i", 0.33, 0, 0.2219]], "relaxed_in": "r²SCAN", "starting_structure": "a calculated one from the Alexandria database"}, "ground_state": {"method": "r²SCAN", "program": "our DFT code", "energy_above_hull_meV_per_atom": 67, "magnetic_order": "none"}, "run_times": {"this_property": ["Our DFT code, r²SCAN single point with Bader charges (11 atoms, 450 k-points): 25 s on 16 vCPUs (Intel Xeon)."]}}